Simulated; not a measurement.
{"formula": "CoTiF6", "space_group": "R-3", "property": "relaxed structure and formation energy", "method": {"name": "r²SCAN+U (U = 2.3 eV on Co and 1.4 eV on Ti)", "program": "dft", "known_error": "On oxides and halides with a U in our tests, it missed measured formation enthalpies by 0.03 eV per atom and volumes by 1% on average. Its competing phases and elements may have used any of our builds. Put on one zero, their energies agreed within 0.13 meV per atom in nine of ten, but about one magnetic run in fifty ended in another state."}, "notes": ["A learned potential took the relaxation's first steps, and DFT finished it. No distortion of lower symmetry was looked for, except any that an order of spins or orbitals brings, so the crystal may be unstable against one.", "The hull is built from a list of measured and predicted phases of these elements, in the same method. Most of those were relaxed by a learned potential and then loosely by DFT, which in a few left the potential's cell as it was.", "The energies of the metals with a U, and of O₂, F₂ and Cl₂, each have a shift that is fitted to measured formation enthalpies.", "In our tests on fluorides of Cr and Co, the method favoured the metal's higher valence by about 0.2 eV per metal atom, which bears on the energy above the hull.", "The formation energy is relative to Co's fitted energy, Ti's fitted energy and F₂'s fitted energy.", "Our list of phases has no other structure of this formula, so none was compared.", "Its gap is called direct or indirect in the zone of the magnetic cell, which is twice as large as the crystal's primitive cell and folds its bands.", "In our tests on five chlorides and bromides, the gap in r²SCAN with a U was up to 1.5 eV too narrow. We have tested no fluoride, whose gap may be several eV too narrow.", "r²SCAN+U can choose the wrong magnetic order, or give one to a crystal that really has none."], "caution": "Some of these results are doubtful; see the notes after them.", "structure": {"cell": {"a": 5.193, "c": 13.442}, "sites": [["Co", "3a", 0, 0, 0], ["Ti", "3b", 0, 0, 0.5], ["F", "18f", 0.0161, 0.4011, 0.2472]], "relaxed_in": "r²SCAN+U (U = 2.3 eV on Co and 1.4 eV on Ti)", "before_relaxation": {"source": "a calculated one, made by putting other elements into a structure from the Materials Project or the Crystallography Open Database and relaxing it with the learned potential PET-OMat", "space_group": "R-3", "cell": {"a": 5.398, "c": 13.597}, "sites": [["Co", "3a", 0, 0, 0], ["Ti", "3b", 0, 0, 0.5], ["F", "18f", 0.0136, 0.4335, 0.2468]]}}, "values": {"formation_energy_eV_per_atom": -3.17, "energy_above_hull_meV_per_atom": 0, "band_gap_eV": 3.04, "gap_is_direct": false, "least_direct_gap_eV": 3.06, "density_g_per_cm3": 3.5, "volume_Å3_per_atom": 13.08, "magnetic_order": "antiferromagnetic", "kind_of_order_is_decided_in_this_method": true, "net_moment_μB_per_formula_unit": 0.0, "dimensions_of_bonding": 3, "is_polar": false, "nearest_neighbours_Å": {"Ti–F": 1.88, "Co–F": 2.03}, "neighbours": {"Co": "6 F at 2.03 Å [CoF₆ octahedron]", "Ti": "6 F at 1.88 Å [TiF₆ octahedron]", "F": "1 Ti at 1.88 Å and 1 Co at 2.03 Å (Ti–F–Co 147°)"}, "shortest_distances_of_other_pairs_Å": {"Co–Ti": 3.74}, "lowest_mixture_of_other_formulas": [{"formula": "TiF4", "space_group": "Pnma", "share_of_atoms": 0.625, "formation_energy_eV_per_atom": -3.579, "structure_is_from": "the Materials Project"}, {"formula": "CoF2", "space_group": "P4_2/mnm", "share_of_atoms": 0.375, "formation_energy_eV_per_atom": -2.363, "structure_is_from": "the Materials Project"}], "energy_above_that_mixture_meV_per_atom": -47}, "notes_on_the_results": {"notes": ["Through its 6 F, Co shares corners with 6 Ti. Through its 6 F, Ti shares corners with 6 Co.", "Occupations of the d shells' natural orbitals, out of 1 for each spin, with U = 2.3 eV on Co and 1.4 eV on Ti: Co, majority 1.00 × 3, 0.99 × 2 and minority 0.99 × 2, 0.08 × 2, 0.03; Ti, 0.25 × 2, 0.15 × 3 in both spins.", "The electrons with a U may settle in several states, and this is the lowest that a search found in this cell."]}, "run_times": {"relaxation_and_ground_state": ["r²SCAN+U single point, 12 runs: from 3 s (8 atoms, 98 k-points, light settings) to 20 s (8 atoms, 8×8×8 k-mesh, spin-polarised) on 4 vCPUs (AMD EPYC), summing to 1.8 min.", "r²SCAN+U single point, 3 runs (16 atoms, spin-polarised): from 9 s (54 k-points, light settings) to 37 s (256 k-points) on 16 vCPUs (AMD EPYC), summing to 57 s.", "r²SCAN+U search for the lowest filling of the orbitals, 2 runs (spin-polarised, light settings): 13 s (16 atoms, 18 k-points) and 14 s (8 atoms, 3×3×3 k-mesh) on 4 vCPUs (AMD EPYC).", "r²SCAN+U relaxation (8 atoms, 98 k-points, spin-polarised, 7 steps): 16 s on 4 vCPUs (AMD EPYC).", "r²SCAN+U single point with band energies, 2 runs (16 atoms, 256 k-points, spin-polarised): 25 s (bands at 37 k-points) and 31 s (bands at 132 k-points) on 16 vCPUs (AMD EPYC).", "Together these used 40 vCPU-minutes."]}}